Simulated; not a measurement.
{"material": "amorphous Hf₅₅Si₄₅ oxide", "family": "amorphous high-κ oxides", "design": {"base": "Hf", "second": "Si", "second_percent": 45, "third": null, "third_percent": 0, "fourth": null, "fourth_percent": 0, "nitrogen": 0}, "nominal_atomic_percent": {"Hf": 18.33, "O": 66.67, "Si": 15.0}, "method": "One cell of this glass, which learned potentials quenched from the melt and DFT then relaxed. One cell's values scatter about the glass's. Springs kept the hot anions from pairing. So fast a quench leaves more disorder than a real glass has, and the composition may really crystallise or unmix. VASP then calculated the cells in r²SCAN+rVV10 at one k-point, without spin. A cell counts as relaxed if no force is over 0.15 eV/Å. A learned potential proposes how the ions follow a strain or a field, and directions in which it slides are pinned. That can leave one cell's modulus a fifth too high. The moduli are Voigt's averages, an upper bound. Neighbours are counted within 1.32 times the cation's usual distance to its three nearest anions, and their means are over the cations. The mean bond length averages each kind of bond's median. The formation energy is from the elements' crystals and molecules, whose runs had their own cutoff and k-meshes, with no correction. The electrons' responses are plain r²SCAN's. The spectrum is of independent electrons on a finer mesh, with the empty bands raised by HSE06's shift. Tauc's line is fitted where α is 30,000 to 200,000 per cm, and no gap is given where it ends well below the cells' lowest transitions. The index is at 633 nm, from ε∞ in a finite field, with that spectrum's dispersion.", "check_against_measurements": {"summary": "Against measurements on dense films and bulk glasses of oxides and oxynitrides, this method's mean error, and its root-mean-square error in a change, were: density 1% low and 5% (45 cases); Young's modulus 18% low and 21% (29 cases); index 1% high and 3% (34 cases); dielectric constant κ 3% low and 37% (76 cases); Tauc gap 13% low and 23% (31 cases, and 1 with no value). Over amorphous materials of all sorts, they were 1% high and 2% for 50 bond lengths, and 1% high and 13% for 53 coordination numbers. No formation energy or thermal conductivity was compared.", "properties": {"density": {"bar": "met", "least_change_taken_as_resolved": "12%"}, "Young's modulus": {"bar": "missed, with an error in a change of 21% (23% among films), against a bar of 11% and 64% for predicting no change", "least_change_taken_as_resolved": "26%"}, "refractive index": {"bar": "missed, with an error in a change of 4.1% among films, against a bar of 3.5% and 19% for predicting no change", "least_change_taken_as_resolved": "7%"}, "dielectric constant κ": {"bar": "missed, with an error in a change of 37% (45% among films), against a bar of 15% and 90% for predicting no change", "least_change_taken_as_resolved": "57%"}, "Tauc gap": {"bar": "missed, with an error in a change of 23%, against a bar of 9% and 39% for predicting no change", "least_change_taken_as_resolved": "26%"}, "mean bond length": {"bar": "missed, with an error in a change of 2.7% among films, against a bar of 2% and 22% for predicting no change", "least_change_taken_as_resolved": "4%"}, "mean coordination number": {"bar": "missed, with an error in a change of 13% (15% among films), against a bar of 10% and 69% for predicting no change", "least_change_taken_as_resolved": "17%"}}}, "atoms_in_the_cell": {"Hf": 19, "O": 68, "Si": 15}, "density_g_per_cm3": 5.917, "youngs_modulus_gpa": 94.778, "mean_coordination": 5.235, "mean_bond_length_angstrom": 1.942, "formation_energy_ev_per_atom": -3.319, "static_dielectric_constant": 9.494, "refractive_index": 1.791, "tauc_gap_ev": 5.815, "bulk_modulus_gpa": 58.286, "shear_modulus_gpa": 38.56, "electronic_dielectric_constant": 3.138, "hse06_gap_between_levels_at_gamma_ev": 5.342, "failures": [], "structure_from_the_learned_potential": {"cubic_cell_side_angstrom": 11.229, "positions_angstrom": {"Hf": [[4.344, 10.613, 0.503], [9.482, 0.6, 5.563], [2.564, 7.372, 0.861], [1.67, 1.481, 10.309], [1.0, 8.801, 9.332], [9.185, 6.16, 10.898], [7.082, 3.106, 7.752], [3.581, 4.529, 11.226], [1.775, 4.546, 2.496], [0.026, 1.528, 2.653], [10.304, 2.45, 8.115], [9.272, 3.888, 5.234], [1.4, 5.245, 8.968], [3.544, 6.52, 5.263], [5.053, 2.515, 2.197], [1.304, 3.754, 5.698], [8.554, 6.668, 7.158], [7.181, 3.473, 10.922], [6.372, 7.534, 11.037]], "O": [[4.469, 6.571, 10.935], [5.973, 10.224, 10.548], [4.408, 0.721, 1.869], [3.059, 3.002, 6.106], [3.445, 5.617, 8.791], [8.212, 8.279, 10.945], [4.736, 7.368, 3.922], [10.957, 5.164, 5.218], [4.678, 5.076, 5.777], [1.07, 8.831, 0.251], [0.878, 0.244, 1.286], [10.359, 7.242, 6.593], [4.143, 7.752, 6.768], [8.663, 2.29, 4.17], [6.252, 0.198, 5.573], [0.57, 10.952, 9.736], [0.254, 3.48, 1.322], [8.651, 2.186, 6.715], [3.566, 9.018, 1.27], [9.392, 1.516, 1.895], [1.699, 5.856, 6.625], [3.039, 3.231, 1.565], [5.301, 3.686, 0.504], [1.325, 9.853, 7.608], [1.937, 5.839, 10.925], [8.35, 10.564, 6.821], [1.459, 1.467, 8.277], [6.048, 9.627, 3.647], [10.891, 5.023, 10.323], [7.454, 7.356, 3.604], [9.076, 4.084, 0.324], [4.705, 3.106, 3.999], [6.175, 3.915, 9.257], [3.221, 0.339, 10.502], [1.051, 6.707, 2.29], [3.336, 5.693, 1.775], [8.452, 10.736, 4.224], [2.354, 5.062, 4.316], [6.827, 1.481, 10.859], [1.157, 7.534, 4.79], [8.732, 5.129, 3.787], [1.022, 2.992, 3.708], [8.156, 4.737, 6.707], [10.919, 2.363, 10.246], [9.224, 6.62, 1.586], [8.604, 6.434, 9.004], [10.972, 0.474, 4.219], [5.791, 9.761, 7.531], [10.229, 8.769, 9.596], [2.967, 8.195, 9.77], [8.647, 2.999, 9.142], [2.347, 3.383, 10.082], [8.448, 10.764, 9.971], [5.461, 7.585, 8.942], [10.07, 7.451, 3.786], [0.351, 3.965, 7.795], [0.508, 9.242, 2.713], [5.999, 8.007, 1.614], [5.706, 2.791, 6.416], [6.684, 0.746, 8.353], [10.81, 2.627, 5.889], [7.146, 3.025, 1.929], [7.189, 5.762, 11.144], [6.88, 7.566, 6.688], [0.688, 6.997, 8.732], [6.756, 0.912, 3.017], [9.992, 9.945, 0.759], [10.568, 0.477, 7.423]], "Si": [[0.354, 7.762, 3.343], [6.031, 8.053, 3.234], [3.969, 6.992, 9.396], [8.821, 6.607, 3.138], [0.316, 9.909, 1.225], [0.378, 6.537, 5.888], [0.73, 0.012, 8.112], [5.564, 8.186, 7.355], [6.819, 10.914, 7.027], [6.96, 0.18, 9.945], [4.524, 3.457, 5.574], [6.871, 10.917, 4.138], [8.051, 1.921, 2.687], [9.249, 9.508, 10.603], [10.606, 3.656, 11.191]]}}, "structure_relaxed_by_dft": {"cubic_cell_side_angstrom": 11.121, "positions_angstrom": {"Hf": [[4.282, 10.505, 0.187], [9.33, 0.6, 5.42], [2.741, 7.239, 0.739], [1.479, 1.425, 10.282], [0.961, 8.666, 9.365], [9.057, 6.316, 10.684], [6.984, 3.279, 7.587], [3.593, 4.411, 10.929], [1.83, 4.583, 2.4], [11.12, 1.66, 2.581], [10.165, 2.413, 8.005], [9.174, 3.862, 5.121], [1.314, 5.174, 8.908], [3.502, 6.331, 5.439], [4.926, 2.411, 2.127], [1.257, 3.733, 5.641], [8.417, 6.76, 6.894], [7.105, 3.582, 10.765], [6.096, 7.453, 0.154]], "O": [[4.42, 6.345, 10.664], [5.948, 10.406, 10.298], [4.29, 0.623, 1.64], [2.945, 2.853, 6.048], [3.371, 5.395, 8.759], [7.861, 8.379, 11.036], [4.823, 7.338, 4.382], [10.811, 5.201, 5.301], [4.645, 4.862, 5.866], [1.359, 8.933, 0.369], [0.908, 0.375, 1.22], [10.259, 7.409, 6.488], [4.041, 7.438, 7.274], [8.481, 2.252, 4.096], [6.148, 0.169, 5.342], [0.261, 10.72, 9.664], [0.265, 3.528, 1.255], [8.519, 2.22, 6.6], [4.286, 8.615, 0.803], [9.284, 1.627, 1.797], [1.694, 5.813, 6.624], [2.978, 3.161, 1.535], [5.182, 3.404, 0.36], [1.225, 9.67, 7.607], [1.861, 5.694, 10.925], [8.157, 10.381, 6.624], [1.184, 1.404, 8.254], [6.085, 9.404, 3.421], [10.71, 5.041, 10.158], [7.634, 7.272, 3.995], [8.942, 4.181, 0.366], [4.633, 2.95, 3.978], [6.0, 3.962, 9.107], [2.948, 0.146, 10.148], [1.271, 6.762, 2.286], [3.485, 5.599, 1.695], [8.393, 10.613, 4.034], [2.403, 5.044, 4.289], [7.137, 1.574, 10.697], [1.286, 7.51, 4.834], [8.826, 5.018, 3.565], [0.922, 3.124, 3.657], [7.98, 4.821, 6.456], [10.669, 2.362, 10.157], [9.092, 6.724, 1.53], [8.502, 6.519, 8.737], [10.851, 0.539, 4.097], [5.507, 9.825, 7.381], [10.132, 8.26, 10.096], [2.874, 7.964, 9.682], [8.532, 3.195, 8.958], [2.216, 3.259, 9.963], [8.527, 10.591, 9.843], [5.496, 7.715, 9.074], [10.165, 7.366, 3.708], [0.329, 3.908, 7.696], [0.696, 9.28, 2.8], [6.07, 7.12, 2.05], [5.593, 2.534, 6.418], [6.748, 0.798, 8.196], [10.676, 2.591, 5.795], [6.98, 3.091, 1.912], [7.094, 5.771, 10.901], [6.684, 7.635, 6.64], [0.623, 6.941, 8.593], [6.657, 0.86, 2.813], [9.955, 9.877, 0.945], [10.324, 0.396, 7.27]], "Si": [[0.552, 7.765, 3.358], [6.128, 7.769, 3.513], [3.974, 6.895, 9.056], [8.862, 6.571, 3.106], [0.419, 9.9, 1.31], [0.377, 6.581, 5.91], [0.528, 11.036, 8.056], [5.497, 8.236, 7.498], [6.663, 10.873, 6.856], [7.108, 0.293, 9.762], [4.447, 3.244, 5.561], [6.807, 10.749, 3.935], [7.912, 1.955, 2.575], [9.123, 9.374, 10.745], [10.422, 3.703, 11.072]]}}, "run_times": ["melt and quench on the learned potential PET-MAD-S 1.6 (with VASP's single points, to correct its pressure), 6 runs (99 to 102 atoms): 4,412 to 6,954 s each on 4 vCPUs (AMD EPYC, Intel Xeon).", "r²SCAN+rVV10 relaxation in VASP, 6 runs (99 to 102 atoms): 253 to 1,732 s each on 16 vCPUs (AMD EPYC, Intel Xeon).", "r²SCAN response to a field in VASP, 4 runs (99 to 102 atoms): 686 to 1,959 s each on 16 vCPUs (AMD EPYC, Intel Xeon).", "r²SCAN+rVV10 force constants in VASP, 4 runs (99 to 102 atoms): 441 to 911 s each on 16 vCPUs (AMD EPYC, Intel Xeon).", "r²SCAN+rVV10 elastic constants in VASP, 6 runs (99 to 102 atoms): 911 to 1,372 s each on 16 vCPUs (AMD EPYC, Intel Xeon).", "HSE06 levels in VASP, 4 runs (99 to 102 atoms): 198 to 270 s each on 16 vCPUs (AMD EPYC, Intel Xeon).", "r²SCAN optical spectrum in VASP, 4 runs (99 to 102 atoms): 440 to 995 s each on 16 vCPUs (AMD EPYC)."]}